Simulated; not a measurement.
{"formula": "La8RuPd2", "space_group": "C2/m", "property": "orbital make-up of the electronic states", "method": {"name": "r²SCAN, with Löwdin's projections of the states", "program": "our DFT code", "known_error": "In our tests on 61 crystals, our DFT code and VASP agreed within 0.05 eV on a centre and 1 point on a share nine times in ten, but another choice of orbitals often changes a share by 10 to 60% of itself, and typically moves a centre by 0.1 eV, or by 0.3 for an early metal's d and 0.7 for a metal's p."}, "notes": ["Our DFT code projects the states on free atoms' orbitals, made orthogonal by Löwdin's method, and our own script averages over energy, so counts and shares are approximate."], "caution": "Some of these results are doubtful; see the notes after them.", "structure": {"cell": {"a": 19.207, "b": 4.041, "c": 9.255, "beta": 93.67}, "sites": [["La", "4i", 0.0946, 0, 0.5334], ["La", "4i", 0.1493, 0, 0.9767], ["La", "4i", 0.2765, 0, 0.6648], ["La", "4i", 0.4888, 0, 0.793], ["Ru", "2a", 0, 0, 0], ["Pd", "4i", 0.333, 0, 0.2649]], "relaxed_in": "r²SCAN", "starting_structure": "a calculated one from the Alexandria database"}, "values": {"filled_shells": null, "shares_at_the_fermi_level_percent": null}, "ground_state": {"method": "r²SCAN", "program": "our DFT code", "energy_above_hull_meV_per_atom": 51, "magnetic_order": "ferromagnetic", "kind_of_order_is_decided_in_this_method": false}, "notes_on_the_results": {"notes": ["A run for this analysis departs from the ground state's: a moment differs by 0.60 μB. So one of the two isn't converged, or they are in different states. For that reason its figures, which follow, don't count as the crystal's values. Filled states per atom, of the shells that this analysis covers, with their centre, and in brackets their mean energies around the 10% and the 90% mark: La 5d, 2.2 electrons at −1.32 eV (−3.21 to −0.22); La 4f, 0.1 electrons at −1.51 eV (−3.47 to −0.15); Ru 4d, 7.4 electrons at −2.18 eV (−2.79 to −1.49); Pd 4d, 9.2 electrons at −3.50 eV (−3.75 to −3.21). Energies are from the Fermi level, and states are counted down to −12 eV, or −17 for La 5d. A shell may have gaps between its marks, and a little weight in a distant band can pull either one far out. The d shell of La is wide enough to take in part of its neighbours' states, so its count can be too high. The f shell of La is empty in the free atom, so what is counted in it is mixed in from other states, and depends much on the projection.", "A run for this analysis departs from the ground state's: a moment differs by 0.60 μB. So one of the two isn't converged, or they are in different states. For that reason its figures, which follow, don't count as the crystal's values. States at the Fermi level, per eV and per atom of each element: La 5d 0.988, La 4f 0.100, Ru 4d 0.221 and Pd 4d 0.097. So the states there are 75% La 5d, 8% La 4f, 2% Ru 4d, 2% Pd 4d and 13% in other orbitals. The d shell of La is wide enough to take in part of its neighbours' states, so its share can be too high. The f shell of La is empty in the free atom, so its share depends much on the projection. All the states, of both spins, per eV and atom: 0.957 at the Fermi level. Below it they average 0.962 over 0.3 eV and 0.944 over 1.5 eV, and above it 1.113 and 1.451. Within 1.5 eV of the Fermi level, and averaged over about 0.1 eV, that density is highest (2.09) at the upper end of that range. It is lowest (0.74) at the lower end of that range.", "The remaining notes are on the crystal's structure and ground state.", "The magnetic order is undecided, since a rougher run with opposed spins, which are slight within the atomic spheres, ended near or below parallel spins and wasn't followed up. DFT often gives a metal weak moments that the real one lacks, so this one's may not be real."]}, "run_times": {"this_property": ["Our DFT code, r²SCAN single point with density of states, 3 runs (11 atoms, 2,023-point k-mesh for the density of states, spin-polarised): from 8.4 min (324 k-points) to 20 min (1,176 k-points) on 16 vCPUs (AMD EPYC), summing to 42 min.", "Our DFT code, r²SCAN single point with density of states (11 atoms, 324 k-points, 2,023-point k-mesh for the density of states, spin-polarised): 5.5 min on 32 vCPUs (AMD EPYC).", "Together these used 14 vCPU-hours."]}}